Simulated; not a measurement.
{"formula": "LuIrSi", "space_group": "Pnma", "property": "optical response and colour of a metal", "method": {"name": "r²SCAN", "program": "dft", "known_error": "In our tests on 21 metals, its reflectance near 633 nm missed the measured one by 4 percentage points in the median, but by 19 to 28 in copper, TiN and AuAl₂, and in an earlier test by 38 in VN."}, "notes": ["The spectrum is that of independent particles, without local fields or spin–orbit coupling. The free electrons' damping isn't calculated, but taken as 0.1 eV. The transitions between bands are smeared by 0.1 eV, and their lifetimes, which would smooth peaks and dips, are left out.", "A reflectance is a flat surface's at normal incidence, and the colour is that of its mirror reflection in daylight. They and ε are means over polarisations. The film is free-standing and has that mean ε, and the sunlight is AM1.5G. The sphere is far smaller than the wavelength, and a value for a range is a mean over photon energy.", "The lowest plasmon is taken as the first energy at which ε₁ rises through zero with an ε₂ under 2, or under 5 if that zero is sharp. The strongest peak of energy loss can lie far higher. Over 8 eV ε₁ often grazes zero, so the plasmon can be many eV wide, and another zero could have counted. Its energy hasn't been tested against measurement."], "structure": {"cell": {"a": 6.668, "b": 4.143, "c": 7.385}, "sites": [["Lu", "4c", 0.0063, 0.25, 0.1873], ["Ir", "4c", 0.1584, 0.25, 0.564], ["Si", "4c", 0.2948, 0.25, 0.8858]], "relaxed_in": "r²SCAN", "starting_structure": "a measured one from the Crystallography Open Database"}, "values": {"unscreened_plasma_energy_of_free_electrons_eV": 2.48, "least_unscreened_plasma_energy_over_polarisations_eV": 1.96, "polarisation_of_plasmon_and_onset": "along b", "lowest_plasmon_eV": 19.09, "interband_onset_eV": null, "reflectance_percent": {"450 nm": 44, "550 nm": 41, "633 nm": 42, "650 nm": 43}, "permittivity_at_633_nm": {"ε1": 6.7, "ε2": 13}, "interband_ε2": {"0.5 eV": 14, "0.75 eV": 23, "1 eV": 23, "1.25 eV": 20, "1.5 eV": 17, "2 eV": 13, "3 eV": 12, "5 eV": 9.4}, "colour_CIELAB": {"L*": 71, "a*": 0, "b*": -2, "C*": 2}, "sunlight_absorbed_by_an_opaque_piece_percent": 54, "daylight_through_a_10_nm_film_percent": 31, "width_of_hyperbolic_range_eV": 0.0, "absorption_of_a_small_sphere_in_water_um2_per_um3": {"400 to 700 nm": 12, "700 to 1350 nm": 5.0}, "mean_interband_ε2_from_800_to_2500_nm": 20}, "ground_state": {"method": "r²SCAN", "program": "dft", "energy_above_hull_meV_per_atom": 0, "magnetic_order": "none"}, "notes_on_the_results": {"notes": ["The free electrons' plasma energy is 2.48 eV (2.0 along a, 2.9 along b and 2.5 along c). The plasmon is given for light polarised along b, where the crystal conducts best. That polarisation's ε₁ first rises through zero at 0.50 eV, but with an ε₂ of 19 that is too damped to count as a plasmon. The lowest zero that is sharp, or has little loss, is the plasmon at 19.09 eV.", "Up to 8 eV, the mean ε₂ of the transitions between bands has local peaks of 25 at 0.9 eV and 15 at 2.6 eV. For light polarised along b, the ε₂ of the transitions between bands is already over 1 at 0.3 eV, the lowest energy that is looked at, so no onset is given. A clear window, in which it stays under 1 just above the plasmon, is looked for only where the plasmon lies under 5 eV.", "At 633 nm, depending on the polarisation, it reflects 44% along a, 42% along b and 39% along c, a contrast of 5 points.", "The absorption of a small sphere of it in water has no strong, clear peak between 0.5 and 5 eV, but rises to 45 μm² per μm³ by 5 eV. The sphere's plasmon needs ε₁ near −3.5 and a small ε₂.", "From 7.34 eV to 7.71 eV, ε₁ is negative for one polarisation and positive for another, and that is the widest of several such stretches. But to count as hyperbolic it has to be larger in size than ε₂ in both, and no such range is 0.05 eV wide. Within that stretch it comes nearest at 7.48 eV, where ε is −0.35 + 7.3i along a, 0.03 + 7.9i along b and 0.83 + 7.6i along c."]}, "run_times": {"this_property": ["r²SCAN single point with independent-particle optics (12 atoms, 320 k-points, 101 empty bands): 32 min on 4 vCPUs (AMD EPYC)."]}}